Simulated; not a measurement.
{"step": "Si–H + H′₂ → Si–H′ + HH′", "site": "a dangling bond on Si, backed by three C", "place": "0.7 Å into the 4H-SiC from interface 1, the Si face, (0001), of 4H-SiC under nitrided SiO₂", "stack": "nitrided SiO₂ on the polar faces of 4H-SiC", "series": ["a molecule that takes the H off one passivated site (at H183, a dangling bond on Si, backed by three C) in a stack of nitrided SiO₂ on the polar faces of 4H-SiC, by the molecule", "the step X–H + H′₂ → X–H′ + HH′ (X is the site's own atom), at the dangling bonds in a stack of nitrided SiO₂ on the polar faces of 4H-SiC"], "model": "The clean cell has 283 atoms and is 11.1 × 11.1 Å in the plane. It repeats 15 Å of 4H-SiC and 12 Å of amorphous SiO₂, with no vacuum. In the plane the 4H-SiC has r²SCAN's lattice constant (a = 3.078 Å). The film is one small, fully bonded network of about 2.3 g/cm³, which stands in for the glass. It has five N atoms near interface 1, but its band edges and permittivity are taken as the pure oxide's. Interface 1 has six Si–O and five Si–N bonds to the film, with one C adatom on three Si. Interface 2 has three C–Si and three C–O bonds to the film, with eight threefold N atoms in place of C. The cell is one of 48 networks that were annealed by switching bonds under a model of springs, with three H atoms on chosen sorts of site. The learned potential PET-MAD relaxed the lowest, and r²SCAN chose among eight for a low energy, a clean gap, a small field in the channel and a usual density. The cell was aged until 47 anneals and pushes with PET-MAD proposed nothing that r²SCAN put 0.01 eV lower. r²SCAN then relaxed its atoms and its period. A real interface has many local structures, and this is only one.", "method": "Plane-wave PAW DFT in our DFT code, with waves that fade out about a cutoff of 510 eV and end at 561, the one k-point (¼, ¼, ¼) and 0.01 eV of Gaussian smearing. A model of springs sketched routes for this step, with its possible partners and the sides from which they meet. PET-MAD and another learned potential followed those, and proposed 2 routes. The meta-GGA r²SCAN took a single point at each one's top, and relaxed the ends of each, with all atoms free in a fixed lattice. It ran a climbing-image nudged elastic band of five inner images on 1 of them. The screened hybrid HSE06 then relaxed that route's ends and band again. The values in the double range-separated hybrid HISS are single points on HSE06's structures. The values in r²SCAN+rVV10 and the GGA RPBE are single points on r²SCAN's structures. The periodic images of each stage's fitted dipole are removed by this study's own model of layered dielectrics. Every functional's start, top and end were solved with a search for lower electronic states. This is one step at one site of one model, and another mechanism can be lower. The energies have no vibrations, tunnelling or temperature.", "known_errors": "Against 10 measured activation energies of H₂'s reaction with dangling bonds and of the H's loss, with zero-point terms, HSE06 was 0.35 eV off on average (16% of their size). That missed our marks, but beat predicting no change between like cases. The others' mean misses were: HISS 0.36 eV (17%), r²SCAN 0.39 eV (18%). At the Si and Ge of a channel, its barriers counted from H₂ in the gas were on average 0.33 eV too low (21%), and its energies to free an H atom 0.48 eV too high (18%). Some of the measured barriers count from H₂ dissolved in the oxide, which could move that first error by 0.1 eV (6%) either way. Those are all in Si, SiGe, SiC or SiO₂, and no other material's, passivant's or step's energy was checked. In 162 cases drawn at random, a wider search from another seed found a top over 0.1 eV lower in r²SCAN for 11, by up to 1.05 eV (65% of its barrier). In 124 cases, VASP's r²SCAN barrier on the same structures differed by 0.01 eV on average (0.9%).", "conventions": "The reaction energy is the end's less the start's. Each is this route's own local minimum, with the reactants or the products side by side, and their lowest form can lie well under it. Atoms keep their numbers in the clean stack, but for added ones and the site's own H, which follow those, and z runs across the layers. Each near atom is given in one periodic image, so a bond may cross the cell's edge. An IAO charge is an atom's charge in our DFT code's intrinsic atomic orbitals.", "bonds_in_HSE06": {"broken": ["Si177–H284", "H285–H286"], "formed": ["Si177–H285", "H284–H286"]}, "barrier_eV": {"HSE06": 2.42, "HISS": 2.61, "r²SCAN": 2.43, "r²SCAN+rVV10": 2.43, "RPBE": 2.31}, "reverse_barrier_eV": {"HSE06": 2.42, "HISS": 2.61, "r²SCAN": 2.43, "r²SCAN+rVV10": 2.43, "RPBE": 2.31}, "reaction_energy_eV": {"HSE06": 0.0, "HISS": 0.0, "r²SCAN": 0.0, "r²SCAN+rVV10": 0.0, "RPBE": 0.0}, "eV over the neutral passivated site alone and H₂ in the gas": {"start": {"HSE06": 0.38, "HISS": 0.32, "r²SCAN": 0.29, "r²SCAN+rVV10": 0.18, "RPBE": 0.66}, "top": {"HSE06": 2.79, "HISS": 2.93, "r²SCAN": 2.72, "r²SCAN+rVV10": 2.61, "RPBE": 2.97}, "end": {"HSE06": 0.38, "HISS": 0.32, "r²SCAN": 0.29, "r²SCAN+rVV10": 0.18, "RPBE": 0.66}}, "agreement_of_the_functionals": {"spread_of_the_barrier": "0.30 eV, or 12% of HSE06's barrier", "all_give_the_reaction_energy_one_sign": true}, "paths": {"HSE06": {"distance_along_it_angstrom": [0.0, 1.9, 3.17, 5.37, 7.54, 9.4, 11.85], "uncorrected_energy_eV": [0.0, 0.01, 0.12, 2.42, 0.37, 0.14, 0.0], "lengths_angstrom": {"Si177–H284": [1.48, 1.48, 1.46, 1.72, 2.98, 3.41, 4.15], "Si177–H285": [4.77, 3.39, 3.13, 1.7, 1.46, 1.47, 1.48], "H284–H286": [3.12, 2.44, 1.83, 1.07, 0.73, 0.74, 0.74], "H285–H286": [0.74, 0.74, 0.74, 1.01, 1.8, 1.94, 3.69]}}, "r²SCAN": {"distance_along_it_angstrom": [0.0, 1.47, 2.6, 5.61, 7.61, 9.82, 12.26], "uncorrected_energy_eV": [0.0, 0.02, 0.02, 2.43, 0.49, 0.15, 0.0], "lengths_angstrom": {"Si177–H284": [1.48, 1.48, 1.48, 1.72, 2.93, 3.3, 4.2], "Si177–H285": [4.83, 3.86, 3.61, 1.71, 1.46, 1.47, 1.48], "H284–H286": [3.19, 2.75, 2.26, 1.07, 0.73, 0.74, 0.74], "H285–H286": [0.74, 0.74, 0.74, 1.01, 1.77, 2.1, 3.78]}}}, "hydrogen's_vibrations_in_r²SCAN": {"moving_atoms_with_all_others_held": ["H284", "H285", "H286"], "harmonic_modes_per_cm": {"start": [199, 359, 448, 595, 600, 774, 806, 2186, 4464], "top": ["1368i", 388, 658, 798, 1187, 1271, 1665, 1918, 2067], "end": [202, 349, 445, 594, 595, 775, 806, 2184, 4468]}, "zero_point_energy_to_add_eV": {"barrier": {"H": -0.03, "D": -0.021}, "reverse_barrier": {"H": -0.029, "D": -0.02}, "reaction_energy": {"H": -0.001, "D": -0.001}}}, "rates": {"about": "Estimates as (kT/h) exp(−barrier/kT), with any zero-point term above, and with no entropy or tunnelling. They are for atoms that already lie as at that end, so the supply of a reactant isn't in them. A barrier under 0.15 eV has none, nor has a path with no top between its ends, or an end that is held or that lies over a dip. The isotope ratio is from the harmonic partition functions of the modes above. An error of 0.1 eV is a factor of 18 at 125 °C, and of 6 at 400 °C.", "forward at 125 °C": {"log10_per_second": {"HSE06": -17.3, "HISS": -19.7, "r²SCAN": -17.5, "r²SCAN+rVV10": -17.5, "RPBE": -15.9}, "spread_in_decades": 3.8, "rate_over_that_with_D_for_every_moving_H": 2.3}, "forward at 400 °C": {"log10_per_second": {"HSE06": -4.7, "HISS": -6.2, "r²SCAN": -4.8, "r²SCAN+rVV10": -4.8, "RPBE": -3.9}, "spread_in_decades": 2.3, "rate_over_that_with_D_for_every_moving_H": 2.1}, "reverse at 125 °C": {"log10_per_second": {"HSE06": -17.3, "HISS": -19.8, "r²SCAN": -17.5, "r²SCAN+rVV10": -17.5, "RPBE": -16.0}, "spread_in_decades": 3.8, "rate_over_that_with_D_for_every_moving_H": 2.2}, "reverse at 400 °C": {"log10_per_second": {"HSE06": -4.8, "HISS": -6.2, "r²SCAN": -4.8, "r²SCAN+rVV10": -4.8, "RPBE": -3.9}, "spread_in_decades": 2.3, "rate_over_that_with_D_for_every_moving_H": 2.1}}, "electrons_in_HSE06": {"gap of 4H-SiC, eV": 3.13, "start": {"iao_charges": {"H284": -0.11, "H285": -0.02, "H286": 0.03, "Si177": 0.9}}, "top": {"iao_charges": {"H284": -0.21, "H285": -0.12, "H286": 0.17, "Si177": 1.05}, "localised orbitals over the valence edge of 4H-SiC": [{"eV": -0.17, "spin": "both", "filling": 1.0, "largest_shares": {"H284": 0.17, "H285": 0.13, "C164": 0.1, "C163": 0.08}}]}, "end": {"iao_charges": {"H284": 0.03, "H285": -0.11, "H286": -0.02, "Si177": 0.9}}}, "ends_in_HSE06": {"start": [{"atom": "H284", "bonds_angstrom": {"Si177": 1.481}}, {"atom": "H285", "bonds_angstrom": {"H286": 0.739}}, {"atom": "H286", "bonds_angstrom": {"H285": 0.739}}, {"atom": "Si177", "bonds_angstrom": {"H284": 1.481, "C163": 1.894, "C161": 1.897, "C164": 1.9}, "bond_angles_degrees": [107.3, 108.7, 109.3, 109.9, 110.2, 111.4]}], "end": [{"atom": "H284", "bonds_angstrom": {"H286": 0.739}}, {"atom": "H285", "bonds_angstrom": {"Si177": 1.481}}, {"atom": "H286", "bonds_angstrom": {"H284": 0.739}}, {"atom": "Si177", "bonds_angstrom": {"H285": 1.481, "C163": 1.894, "C161": 1.897, "C164": 1.9}, "bond_angles_degrees": [107.4, 108.7, 109.3, 109.9, 110.2, 111.4]}]}, "near_atoms_in_HSE06_angstrom": {"start": {"H286": [-1.77, 1.6, 1.62], "H285": [-1.78, 2.12, 2.15], "H284": [0.34, 0.16, -0.17], "Si177": [0.33, 0.16, -1.65], "C161": [-1.4, -0.38, -2.2], "C163": [1.63, -1.04, -2.32], "O255": [-2.9, 0.81, -0.07], "C164": [0.74, 1.91, -2.28], "O263": [-0.35, -0.42, 3.11], "N186": [3.14, -0.33, 0.05], "O232": [1.59, -2.65, -0.08], "N188": [-0.48, 3.42, 0.06], "Si179": [3.31, -0.52, -1.66], "Si214": [-0.8, 0.72, 4.16], "Si195": [-4.26, 0.32, 0.67], "O272": [-0.26, 2.23, 3.83], "Si146": [-1.38, -0.35, -4.12], "O238": [-3.81, 0.3, 2.2], "Si220": [-1.72, 4.47, 0.67], "O243": [-2.39, 0.64, 4.36], "O225": [-1.85, 4.54, 2.29], "Si190": [-3.87, 0.74, 3.74], "O280": [-4.24, 2.31, 3.79]}, "top, those over 0.1 Å from the start": {"H286": [0.0, 0.0, 0.0], "H285": [-0.15, 0.98, -0.19], "H284": [0.16, -1.01, -0.32], "O232": [1.69, -2.73, -0.07], "O272": [-0.33, 2.24, 3.7]}, "end, those over 0.1 Å from the start": {"H286": [-1.76, 2.1, 2.14], "H285": [0.35, 0.15, -0.18], "H284": [-1.77, 1.59, 1.61]}}, "run_times": ["r²SCAN relaxation in our DFT code (283 atoms): 42 s on 16 vCPUs (AMD EPYC).", "r²SCAN single point with a search for lower states in our DFT code, 4 runs (283 to 285 atoms): 96 to 200 s each on 16 vCPUs (AMD EPYC).", "sketches of the reaction's routes from a model of springs: 2 s on 2 vCPUs (AMD EPYC).", "searches for saddles and their ends with a learned potential, and not DFT (285 atoms): 12 s on one shared H100.", "r²SCAN single point in our DFT code, 2 runs (285 atoms): 36 to 49 s each on 16 vCPUs (AMD EPYC).", "r²SCAN relaxation of a reaction's end in our DFT code, 4 runs (285 atoms): 91 to 193 s each on 16 vCPUs (AMD EPYC).", "search of the reaction's routes with the learned potential PET-MAD (285 atoms): 785 s on 16 vCPUs (Intel Xeon).", "r²SCAN elastic band in our DFT code (285 atoms): 1,553 s on 16 vCPUs (AMD EPYC).", "HSE06 relaxation in our DFT code (283 atoms): 272 s on 16 vCPUs (AMD EPYC).", "HSE06 single point with a search for lower states in our DFT code, 2 runs (283 to 285 atoms): 33 to 34 s each on one H100.", "HSE06 relaxation of a reaction's end in our DFT code (285 atoms): 13 s on one H200.", "HSE06 relaxation of a reaction's end in our DFT code (285 atoms): 381 s on 16 vCPUs (AMD EPYC).", "HSE06 elastic band in our DFT code (285 atoms): 98 s on one H200.", "HSE06 single point with a search for lower states in our DFT code, 2 runs (285 atoms): 29 to 31 s each on one H200.", "HISS single point with a search for lower states in our DFT code, 4 runs (283 to 285 atoms): 45 to 81 s each on one H200.", "RPBE single point with a search for lower states in our DFT code, 4 runs (283 to 285 atoms): 95 to 159 s each on 16 vCPUs (AMD EPYC).", "r²SCAN+rVV10 single point with a search for lower states in our DFT code, 4 runs (283 to 285 atoms): 126 to 213 s each on 16 vCPUs (AMD EPYC, Intel Xeon).", "r²SCAN displacements of hydrogen in our DFT code, 3 runs (285 atoms): 490 to 576 s each on 16 vCPUs (AMD EPYC)."]}